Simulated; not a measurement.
{"formula": "TaP2Se6", "space_group": "R3", "property": "plasma frequency and Fermi velocity", "method": {"name": "r²SCAN+rVV10", "program": "The DFT code and BoltzTraP2 26.3.1", "known_error": "In our tests on 28 metals, its plasma frequencies missed the measured ones by 13% in the median and were mostly too high, most of all in the magnets Fe and FeSn, at 1.7 and 2.6 times the measured."}, "notes": ["BoltzTraP2 interpolated the bands from 455 irreducible k-points. The sums over the Fermi surface are at 300 K, without spin–orbit coupling. The plasma frequency is Drude's, unscreened. All electrons are taken to have one mean free path λ, which isn't calculated. Correlations that make electrons heavier are left out."], "caution": "The crystal's structure or ground state is in some doubt; see the notes after the results.", "values": {"plasma_frequency_eV": 1.44, "rms_fermi_velocity_1e5_m_per_s": 2.33, "resistivity_times_mean_free_path_1e-16_ohm_m2": 57.4, "lowest_plasma_frequency_eV": 0.36, "highest_plasma_frequency_eV": 1.74, "resistivity_times_mean_free_path_along_best_axis_1e-16_ohm_m2": 39.3, "resistivity_times_mean_free_path_along_worst_axis_1e-16_ohm_m2": 729}, "structure": {"cell": {"a": 6.312, "c": 19.454}, "sites": [["Ta", "3a", 0, 0, 0], ["P", "3a", 0, 0, 0.2726], ["P", "3a", 0, 0, 0.3858], ["Se", "9b", 0.0142, 0.3352, 0.7443], ["Se", "9b", 0.0173, 0.6563, 0.5763]], "relaxed_in": "r²SCAN+rVV10", "starting_structure": "a calculated one from the Alexandria database"}, "ground_state": {"method": "r²SCAN+rVV10", "program": "dft", "energy_above_hull_meV_per_atom": 54, "magnetic_order": "none"}, "notes_on_the_results": {"notes": ["The plasma frequency is 1.74 eV in the ab plane and 0.36 along c, with a root mean square of 1.44. On their own k-mesh, these sums have 0.36 states per eV and atom at the Fermi level.", "The resistivity times λ is 39.3 × 10⁻¹⁶ Ω m² in the ab plane and 729 along c, with a harmonic mean of 57.4.", "The remaining notes are on the crystal's structure and ground state.", "Started from a learned potential's guess instead, DFT relaxes the crystal into another form, with space group P1 and 25.32 Å³ per atom, which is 6 meV per atom lower, and which the energy above the hull doesn't count."]}, "run_times": {"this_property": ["r²SCAN+rVV10 single point with band energies, 5 runs (9 atoms, 200 k-points): from 10 s (bands at 74 k-points) to 30 s (bands at 320 k-points) on 16 vCPUs (AMD EPYC), summing to 1.9 min.", "BoltzTraP2, band interpolation and Boltzmann transport, 3 runs (9 atoms, 2 bands): from 3 s (74 irreducible k-points) to 4 s (455 irreducible k-points) on 4 vCPUs (AMD EPYC), summing to 10 s.", "Together these used 30 vCPU-minutes."]}}